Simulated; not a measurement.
{"formula": "Au6Zn2In", "space_group": "C2/m", "property": "Mössbauer parameters", "of": {"nucleus": "197Au"}, "method": {"name": "r²SCAN", "program": "dft", "known_error": "Those of linear gold(I) were 11 to 38% too small, and those of square-planar gold(III) up to 1.9 mm/s off, most of all where the measured one is near zero."}, "notes": ["Spin–orbit coupling is left out, which can move the gradients at and beside Au and In. In our tests it moved some heavy elements' by next to nothing, and Bi's in Bi₂Se₃ by over half.", "The line was fitted to shifts from −1.47 to +2.45 mm/s, so one outside that range may be further off."], "structure": {"cell": {"a": 11.937, "b": 4.315, "c": 8.025, "beta": 123.52}, "sites": [["Au", "4i", 0.0746, 0, 0.4134], ["Au", "4i", 0.2729, 0, 0.3424], ["Au", "4i", 0.4242, 0, 0.1576], ["Zn", "4i", 0.201, 0, 0.8163], ["In", "2a", 0, 0, 0]], "relaxed_in": "r²SCAN", "starting_structure": "a calculated one from the Alexandria database"}, "values": {"sites": {"Au1": {"isomer_shift_mm_per_s": null, "quadrupole_splitting_mm_per_s": 0.78, "Vzz_1e21_V_per_m2": 6.97, "asymmetry": 0.55, "Vzz_axis": "along b"}, "Au2": {"isomer_shift_mm_per_s": null, "quadrupole_splitting_mm_per_s": 1.14, "Vzz_1e21_V_per_m2": 10.4, "asymmetry": 0.4, "Vzz_axis": "at 71° to its shortest bond (to Zn)"}, "Au3": {"isomer_shift_mm_per_s": null, "quadrupole_splitting_mm_per_s": -0.92, "Vzz_1e21_V_per_m2": -8.35, "asymmetry": 0.48, "Vzz_axis": "along b"}}}, "ground_state": {"method": "r²SCAN", "program": "dft", "energy_above_hull_meV_per_atom": 81, "magnetic_order": "none"}, "notes_on_the_results": {"notes": ["The parameters are for atoms at rest. Velocities are for the γ ray of 77.3 keV. The splitting has the sign of eQVzz, for the ground level's tabulated quadrupole moment Q of +547 mb (Stone, IAEA, INDC(NDS)-0833, 2021). A site's number counts its element's sites in the structure's order.", "At Au1 the isomer shift comes out as +1.70 mm/s.", "At Au2 the isomer shift comes out as +2.29 mm/s.", "At Au3 the isomer shift comes out as +3.41 mm/s.", "By Löwdin's projections in the DFT code, Au1's d orbitals hold 9.75 electrons, and dxy + dx²−y² − (dxz + dyz)/2 − dz² is −0.03, with z along the axis of Vzz; Au2's d orbitals hold 9.77 electrons, and dxy + dx²−y² − (dxz + dyz)/2 − dz² is 0.00, with z along the axis of Vzz; Au3's d orbitals hold 9.75 electrons, and dxy + dx²−y² − (dxz + dyz)/2 − dz² is +0.02, with z along the axis of Vzz. These counts move charge from anions to cations, so they compare only between sites with like neighbours, and to about 0.03 electron. A positive imbalance makes Vzz more positive, but uneven p orbitals, which aren't counted, often outweigh it.", "The isomer shift is against a source in Pt, from the density at the nucleus by a straight line that is fitted to the measured shifts of 12 sites. It misses those by nearly a fifth of their range, so the shift isn't given as a value."]}, "run_times": {"this_property": ["r²SCAN single point with electric field gradients (9 atoms, 2,400 k-points): 70 s on 16 vCPUs (Intel Xeon).", "r²SCAN single point with electric field gradients on a coarser k-mesh as a check (9 atoms, 1,080 k-points): 2.7 min on 4 vCPUs (Intel Xeon).", "r²SCAN single point (9 atoms, 540 k-points): 27 s on 16 vCPUs (Intel Xeon).", "Together these used 37 vCPU-minutes."]}}